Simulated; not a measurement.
{"formula": "Li2PrCoH8", "space_group": "P-3m1", "property": "refractive index and optical absorption", "method": {"name": "r²SCAN by independent particles, moved to HSE06's gap, without excitons, local fields, phonons or spin–orbit coupling", "program": "our DFT code", "known_error": "We have no test with 4f electrons held in the core, and in our tests on 54 other crystals with direct gaps over 1.2 eV, it missed the refractive index measured below the gap by 3% on average."}, "notes": ["The 4f electrons of Pr are held in the core, so every transition from or to them is missing, and the real crystal can absorb light below these onsets.", "The onsets share the error of HSE06's gap. In our tests on eight compounds of Cr, Fe, Co or Ni without moments, HSE06's gap was always wider than the measured one, by 0.5 to 2.3 eV, about as much as it lay above plain r²SCAN's.", "The remaining notes are on the crystal's structure and ground state.", "Pr is calculated as trivalent, with its 4f electrons held in the core, so their moment and levels are left out. Its PAW file is pslibrary's, regenerated with an added f projector that was set by agreement with VASP.", "The gap in r²SCAN is typically 20 to 30% too narrow, by our tests."], "caution": "Some of these results are doubtful; see the notes after them.", "structure": {"cell": {"a": 4.372, "c": 6.057}, "sites": [["Li", "2d", "1/3", "2/3", 0.3926], ["Pr", "1a", 0, 0, 0], ["Co", "1b", 0, 0, 0.5], ["H", "2d", "1/3", "2/3", 0.0583], ["H", "6i", 0.1618, 0.8382, 0.6475]], "relaxed_in": "r²SCAN", "starting_structure": "a calculated one from the Alexandria database"}, "values": {"refractive_index_at_long_wavelengths": 2.27, "electronic_permittivity": 5.16, "refractive_index_at_589_nm": 2.43, "refractive_index_at_589_nm_by_polarisation": {"across c": 2.42, "along c": 2.44}, "birefringence_at_long_wavelengths": 0.047, "birefringence_at_589_nm": 0.016, "abbe_number": null, "onset_of_direct_absorption_at_1_per_μm_eV": 2.92, "onset_above_band_gap_eV": 0.76, "onset_of_direct_absorption_at_10_per_μm_eV": 3.07, "direct_absorption_at_589_nm_per_μm": 0, "efficiency_of_an_ideal_solar_cell_0.5_μm_thick_by_direct_absorption_percent": 3.9}, "ground_state": {"method": "r²SCAN", "program": "our DFT code", "energy_above_hull_meV_per_atom": 0, "magnetic_order_without_4f_moments": "none"}, "notes_on_the_results": {"notes": ["Every transition is moved up by 0.57 eV, which makes the least direct gap 2.85 eV, as in HSE06. The band gap in HSE06 is 2.15 eV, and without phonons nothing is absorbed between the two.", "The transition across r²SCAN's least direct gap, at M, is forbidden or nearly so: its Kane energy 2|p|²/m is under 0.01 eV. The first transition at that point whose mean Kane energy is 1 eV or more lies 0.58 eV higher.", "Some polarisation reaches 1 per μm at 2.91 eV, and at 3.00 eV all of them do, a spread of 0.09 eV. By axis, it is first reached at 2.91 eV across c and 3.00 eV along c.", "Up to 10 eV, the mean ε₂, smoothed by 0.1 eV, has peaks of 5.7 at 5.7 eV and 6.8 at 7.9 eV.", "The mean index rises by 0.1622 from 656 to 486 nm, for an Abbe number of 8.8, which doesn't count, since with phonons the crystal would absorb some of that light across its indirect gap.", "Sunlight (AM1.5G) offers 11.4 mA/cm² above the band gap of 2.15 eV, of which a film 500 nm thick on a mirror, with no reflection at its front, absorbs 2.4 by direct transitions. With only the radiative loss of a perfect absorber with that gap, a film's efficiency would be 3.9%. With so indirect a gap a real film also absorbs with a phonon's help, as silicon does, and could be far more efficient.", "If this gap lies between the filled and the empty d levels of Co, HSE06 may overstate it, since in pyrite it sets such levels over 1 eV farther apart than GW does (Zhang and Jiang, 2021, Front. Chem. 9, 747972). The onsets would then be too high, and the index too low."]}, "run_times": {"this_property": ["Our DFT code, HSE06 single point (12 atoms, 144 k-points): 12 s on 16 vCPUs (AMD EPYC).", "Our DFT code, r²SCAN single point with independent-particle optics (12 atoms, 240 k-points, 59 bands, k·p interpolation between the k-points): 18 s on 4 vCPUs (AMD EPYC).", "Our DFT code, r²SCAN single point with independent-particle optics (12 atoms, 240 k-points, 1 k-point for the optics, 26 empty bands): 4 s on 4 vCPUs (AMD EPYC).", "Together these used 4.7 vCPU-minutes."]}}